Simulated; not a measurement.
{"formula": "NbNi9Al2", "space_group": "P4/mmm", "property": "magnetic moments under pressure", "method": {"name": "r²SCAN, from cells of slightly less and more volume with the shape and atoms relaxed, at 0 K", "program": "dft", "known_error": "In our tests of r²SCAN on three strongly magnetic metals, the net moment's fall with pressure was within 12% of the measured one in two of them, but three times too small in YFe₂, and in 29 crystals whose d ln m/d ln V was 1 or more, another meta-GGA found no magnetic order in half, and typically differed by a factor of two in the rest."}, "caution": "The crystal's structure or ground state is in some doubt; see the notes after the results.", "structure": {"cell": {"a": 3.581, "c": 10.574}, "sites": [["Nb", "1a", 0, 0, 0], ["Ni", "1c", 0.5, 0.5, 0], ["Ni", "2e", 0, 0.5, 0.5], ["Ni", "2h", 0.5, 0.5, 0.3367], ["Ni", "4i", 0, 0.5, 0.1718], ["Al", "2g", 0, 0, 0.3392]], "relaxed_in": "r²SCAN", "starting_structure": "a calculated one from the Materials Project"}, "values": {"log_moment_slope_with_log_volume": 1.2, "hydrostatic_bulk_modulus_GPa": 212}, "ground_state": {"method": "r²SCAN", "program": "dft", "energy_above_hull_meV_per_atom": 0, "magnetic_order": "ferromagnetic", "kind_of_order_is_decided_in_this_method": false}, "notes_on_the_results": {"notes": ["With 2% less and more volume (steps of 0.02 in ln V), and the shape and atoms relaxed, in the same magnetic order, the pressure changes by +4.43 and −4.04 GPa, which is a bulk modulus of 212 GPa. Each 1% of volume changes a by 0.33% and c by 0.34%.", "The integral of the spin density's size, which is 0.11 μB per atom, changes by −2.35% when squeezed and by +2.46% when stretched, so d ln m/d ln V is 1.20. The net moment changes by −0.008 and +0.008 μB per formula unit.", "The remaining notes are on the crystal's structure and ground state.", "The magnetic order is undecided, since the lowest states are too close to rank with confidence. DFT often gives a metal weak moments that the real one lacks, so this one's may not be real."]}, "run_times": {"this_property": ["r²SCAN relaxation in a fixed cell, 5 runs (12 atoms, 726 k-points, spin-polarised): from 17 s (1 step) to 32 s (3 steps) on 16 vCPUs (AMD EPYC), summing to 2.1 min."]}}